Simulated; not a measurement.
{"formula": "Rb3Lu(AsO4)2", "space_group": "P-3m1", "property": "effective masses", "method": {"name": "r²SCAN without spin–orbit coupling or phonons, as the bare bands' conductivity masses, averaged over each edge's carriers at 300 K", "program": "The DFT code and BoltzTraP2 26.3.1", "known_error": "We have no test on bands as narrow as its holes', whose masses depend strongly on the functional, and whose real carriers often hop as small polarons, while in our tests the electrons' masses of 12 semiconductors were 8% off HSE06's."}, "notes": ["A carrier's mass is the harmonic mean over directions.", "The distance to the next band is the least at one k-point, among the states within 0.1 eV of the edge.", "r²SCAN puts lutetium's filled 4f level too high, so it may form the valence top here or mix into it, where a real crystal's doesn't.", "The remaining notes are on the crystal's structure and ground state.", "The gap in r²SCAN is typically 20 to 30% too narrow, by our tests."], "values": {"electron_mass_mₑ": 0.44, "electron_masses_by_direction_mₑ": {"in the ab plane": 0.42, "along c": 0.48}, "electron_density_of_states_mass_mₑ": 0.43, "effective_density_of_conduction_states_at_300_K_per_cm3": 7.1e+18, "conduction_bottom_at": "Γ", "distance_to_the_next_conduction_band_eV": 1.65, "hole_mass_mₑ": 3.9, "hole_masses_by_direction_mₑ": {"in the ab plane": 4.9, "along c": 2.7}, "hole_density_of_states_mass_mₑ": 5.0, "effective_density_of_valence_states_at_300_K_per_cm3": 2.8e+20, "valence_top_at": "K", "distance_to_the_next_valence_band_eV": 0.0}, "structure": {"cell": {"a": 5.866, "c": 7.97}, "sites": [["Rb", "1a", 0, 0, 0], ["Rb", "2d", "1/3", "2/3", 0.2805], ["Lu", "1b", 0, 0, 0.5], ["As", "2d", "1/3", "2/3", 0.7359], ["O", "2d", "1/3", "2/3", 0.943], ["O", "6i", 0.1767, 0.8233, 0.6596]], "relaxed_in": "r²SCAN", "starting_structure": "a calculated one, made by putting other elements into a structure from the Materials Project or the Crystallography Open Database and relaxing it with the learned potential PET-OMat"}, "ground_state": {"method": "r²SCAN", "program": "dft", "energy_above_hull_meV_per_atom": 7, "magnetic_order": "none"}, "notes_on_the_results": {"notes": ["The remaining notes are on the crystal's structure and ground state.", "The crystal lies 7 meV per atom above another structure of this formula, one built by analogy with a form of K₃LaAs₂O₈, in space group P2_1/m."]}, "run_times": {"this_property": ["r²SCAN single point with band energies (14 atoms, 48 k-points, bands at 38 k-points): 15 s on 4 vCPUs (Intel Xeon).", "r²SCAN single point with band energies, 4 runs (14 atoms, 48 k-points): from 5 s (bands at 132 k-points) to 11 s (bands at 320 k-points) on 16 vCPUs (AMD EPYC), summing to 29 s.", "BoltzTraP2, band interpolation and Boltzmann transport (14 atoms, 6 bands, 363 irreducible k-points): 5 s on 4 vCPUs (AMD EPYC).", "Together these used 9.1 vCPU-minutes."]}}